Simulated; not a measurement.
{"formula": "TeO3", "space_group": "Pnma", "property": "Bader charges", "method": {"name": "r²SCAN, with Bader's analysis of the density", "program": "our DFT code", "known_error": "In our tests on over 100 crystals, our DFT code's and VASP's mean charges of an element differed by 0.01 e in the median, and by about 0.3 e at most, in perchlorates, where our DFT code's match a calculation with all the electrons."}, "notes": ["A Bader charge is not an oxidation state: in a salt it's usually smaller, and in an alloy it also counts how the atoms share the space.", "Our own script averages the atoms' charges, and gives any maximum of the density on a bond between two like atoms of a non-metal or metalloid to those atoms.", "The values leave out spin–orbit coupling.", "The remaining notes are on the crystal's structure and ground state.", "The gap in r²SCAN is typically 20 to 30% too narrow, by our tests."], "structure": {"cell": {"a": 5.201, "b": 7.252, "c": 5.006}, "sites": [["Te", "4a", 0, 0, 0], ["O", "4c", 0.0255, 0.25, 0.1231], ["O", "8d", 0.1907, 0.0608, 0.6848]], "relaxed_in": "r²SCAN", "starting_structure": "a calculated one from the Materials Project"}, "values": {"mean_charges_e": {"Te": 3.58, "O": -1.19}, "mean_basin_volumes_Å3": {"Te": 8.2, "O": 13.0}}, "ground_state": {"method": "r²SCAN", "program": "our DFT code", "energy_above_hull_meV_per_atom": 17, "magnetic_order": "none"}, "notes_on_the_results": {"notes": ["The remaining notes are on the crystal's structure and ground state.", "The crystal lies 17 meV per atom above another structure of this formula, a measured one (COD 7035629) in space group R-3c."]}, "run_times": {"this_property": ["Our DFT code, r²SCAN single point with Bader charges (16 atoms, 200 k-points): 21 s on 4 vCPUs (AMD EPYC)."]}}